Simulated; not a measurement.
{"formula": "Ti3Sn", "space_group": "Cmcm", "property": "surface energy and work function", "of": {"face": "(1 1 0)", "termination": "Ti, with Sn at 0.10 Å beneath it as cut"}, "method": {"name": "r²SCAN on a slab", "program": "dft", "known_error": "In our r²SCAN tests on four faces of Fe and Ni, work functions were 0.25 to 1.0 eV too low, and Fe's mean surface energy matched measurement; other magnets' are untested."}, "notes": ["The slab was started in the crystal's magnetic order, and no other was tried at the face.", "The surface stress is rough: in our test on one face of a metal, it went from 0.8 to 1.9 N/m with the mesh and the thickness.", "The moments are sizes, for each element's outermost atoms, however deep those lie. Each is within a sphere whose radius is about 0.4 of its atom's shortest bond, so a change in that bond at the face changes the value by that alone.", "The cut breaks 29.0 Ti–Sn (2.89 to 3.09 Å) and 14.5 Ti–Ti (2.96 to 3.05 Å) bonds per nm², for the two new faces together.", "The slab is bare and stoichiometric. A learned potential (PET-OMat) chose its cut and starting positions, from which r²SCAN relaxed it. A reconstruction may have been missed, and no other thickness was tried.", "The values leave out spin–orbit coupling.", "The remaining notes are on the crystal's structure and ground state.", "r²SCAN can give a metal moments that are too large, or that the real one lacks, and can choose the wrong order."], "caution": "The crystal's structure or ground state is in some doubt; see the notes after the results.", "structure": {"cell": {"a": 6.152, "b": 9.91, "c": 4.728}, "sites": [["Ti", "4c", 0, 0.1392, 0.25], ["Ti", "8g", 0.2408, 0.4086, 0.25], ["Sn", "4c", 0, 0.6675, 0.25]], "relaxed_in": "r²SCAN", "starting_structure": "a calculated one from the Materials Project", "slab": {"atoms": 32, "thickness_A": 10.5, "surface_cell": {"a": 4.73, "b": 11.66, "gamma": 90.0}}}, "values": {"surface_energy_J_per_m2": 1.51, "work_function_eV": 4.08, "tensile_surface_stress_averaged_over_directions_N_per_m": 1.3, "outer_atoms_move_out_from_slab_middle_A": {"Ti": -0.09}, "moment_within_spheres_of_topmost_atoms_μB": {"Ti": 0.99}, "their_moment_within_spheres_in_the_crystal_μB": {"Ti": 0.19}}, "ground_state": {"method": "r²SCAN", "program": "dft", "energy_above_hull_meV_per_atom": 0, "magnetic_order": "antiferromagnetic"}, "notes_on_the_results": {"notes": ["The remaining notes are on the crystal's structure and ground state.", "The crystal's relaxation began in space group P6_3/mmc with 8 atoms in the primitive cell, and didn't keep that symmetry.", "Against the structure on which the magnetic orders were first compared, the lowest one's relaxation strains the crystal by up to 4.4% and shifts atoms by up to 0.26 Å."]}, "run_times": {"this_property": ["The learned potential PET-OMat, first guess at the structure, which DFT may not use (16 atoms): 6 s on 4 vCPUs (Intel Xeon).", "The learned potential PET-OMat, screening and relaxations of candidate slabs, 3 runs (at most 96 atoms): from 38 s (1 face) to 1.9 min (12 faces) on 16 vCPUs (Intel Xeon), summing to 3.6 min.", "r²SCAN relaxation in a fixed cell, 2 runs (32 atoms, spin-polarised, cell with vacuum): 10 min (32 k-points, 9 steps) and 22 min (48 k-points, 7 steps) on 16 vCPUs (AMD EPYC).", "r²SCAN relaxation in a fixed cell (48 atoms, 24 k-points, spin-polarised, cell with vacuum, 4 steps): 2.1 h on 32 vCPUs (Intel Xeon).", "r²SCAN single point, 6 runs (spin-polarised): from 91 s (16 atoms, 756 k-points) to 13 min (48 atoms, 54 k-points, cell with vacuum) on 16 vCPUs, summing to 33 min.", "r²SCAN relaxation in a fixed cell, with its SCF unconverged (48 atoms, 24 k-points, spin-polarised, cell with vacuum): 14 min on 16 vCPUs (AMD EPYC).", "Together these used 91 vCPU-hours.", "These runs were for 3 cuts of its faces together."]}}